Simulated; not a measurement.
{"formula": "InSbTe3", "space_group": "R3m", "property": "surface energy and band edges", "of": {"face": "(0 0 0 1)", "terminations": ["Te, with Sb at 1.68 Å beneath it as cut", "Te, with In at 1.50 Å beneath it as cut"]}, "method": {"name": "r²SCAN+rVV10 on a slab", "program": "dft"}, "notes": ["The cut breaks no bond between nearest neighbours.", "The slab's two sides differ, so its energy and stress are their means, and any pair of numbers is in the order of the terminations.", "The slab is bare and stoichiometric. A learned potential (PET-OMat) chose its cut.", "The values leave out spin–orbit coupling.", "The remaining notes are on the crystal's structure and ground state.", "Without spin–orbit coupling, a narrow gap in r²SCAN+rVV10 of a compound of Sb, Te, Hg or Tl can be too wide as well as too narrow.", "With spin–orbit coupling a gap in r²SCAN+rVV10 is usually too narrow, so it needn't be nearer the real one than the gap without."], "caution": "Some of these results are doubtful; see the notes after them.", "values": {"mean_surface_energy_J_per_m2": null, "ionisation_energy_eV": null, "electron_affinity_eV": null}, "structure": {"cell": {"a": 4.277, "c": 30.417}, "sites": [["In", "3a", 0, 0, 0], ["Sb", "3a", 0, 0, 0.205], ["Te", "3a", 0, 0, 0.3826], ["Te", "3a", 0, 0, 0.604], ["Te", "3a", 0, 0, 0.8165]], "relaxed_in": "r²SCAN+rVV10", "starting_structure": "a calculated one, made by putting other elements into a structure from the Materials Project or the Crystallography Open Database and relaxing it with the learned potential PET-OMat", "slab": {"atoms": 15, "thickness_A": 30.4, "surface_cell": {"a": 4.28, "b": 4.28, "gamma": 120.0}}}, "ground_state": {"method": "r²SCAN+rVV10", "program": "dft", "energy_above_hull_meV_per_atom": 15, "magnetic_order": "none"}, "notes_on_the_results": {"notes": ["As cut, the slab seems to have an electric field inside, from a polar cut or from charge that passes between its sides, and it wasn't relaxed. Another termination of this face needn't have one. Such a field tilts a slab's levels, and makes its energy depend on its thickness. So its figures are unreliable, and none is given as a value."], "on_the_method": {"known_error": "None applies, since it gives no value."}}, "run_times": {"this_property": ["The learned potential PET-OMat, first guess at the structure, which DFT may not use (5 atoms): 9 s on 4 vCPUs (AMD EPYC).", "The learned potential PET-OMat, screening and relaxations of candidate slabs (at most 128 atoms, 13 faces): 2.4 min on 16 vCPUs (AMD EPYC).", "r²SCAN+rVV10 single point, 2 runs: 28 s (15 atoms, 49 k-points, cell with vacuum) and 50 s (5 atoms, 1,183 k-points) on 4 vCPUs (AMD EPYC).", "r²SCAN+rVV10 single point (15 atoms, 169 k-points, cell with vacuum): 16 s on 16 vCPUs (AMD EPYC).", "r²SCAN+rVV10 single point (5 atoms, 196 k-points): 8 s on 4 vCPUs (AMD EPYC 9R45).", "r²SCAN+rVV10 single point with band energies, 2 runs (5 atoms, bands at 1 k-point): 6 s (100 k-points) and 7 s (121 k-points) on 4 vCPUs (AMD EPYC).", "HSE06 single point with band energies (5 atoms, 100 k-points, bands at 8 k-points): 30 s on 16 vCPUs (AMD EPYC).", "HSE06 single point with band energies (5 atoms, 100 k-points, bands at 3 k-points): 70 s on 16 vCPUs (Intel Xeon).", "Together these used 77 vCPU-minutes."]}}